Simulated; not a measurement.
{"formula": "ZnS", "space_group": "P6_3mc", "property": "Seebeck coefficient against doping and temperature", "of": {"carriers": "holes"}, "method": {"name": "Boltzmann equation at a constant relaxation time, on HSE06's bands with spin–orbit coupling, as our own script fitted them to its levels and r²SCAN's", "program": "The DFT code and BoltzTraP2 26.3.1", "known_error": "In our only tests with gaps over 1 eV in r²SCAN, on three oxides and TiCoSb, whose gaps reach 2.2 eV, it fell short of all 14 measured coefficients, typically by a third. Our checks add no k-points between the lines that a note describes, so a value can occasionally be off by several times what they show, above all where many bands cross near an edge, as in a supercell."}, "notes": ["Each mass is that of one parabolic band with as many holes and the same conductivity or Seebeck coefficient.", "The values without an axis are for grains of all orientations side by side.", "While one sign of carrier conducts, the coefficient depends on how the relaxation time changes with energy, and not on its length. The second set of values has scattering in proportion to the density of states, which in doped crystals missed measurements by more, nearly always falling short, and sometimes had the wrong sign.", "Doping only moves the Fermi level in the static crystal's bands, which is crude at 10²¹ per cm³. Phonon drag and polarons are left out, and whether the crystal can be so doped or so heated isn't calculated.", "The remaining notes are on the crystal's structure and ground state.", "The gap in r²SCAN is typically 20 to 30% too narrow, by our tests."], "caution": "Some of these results are doubtful; see the notes after them.", "structure": {"cell": {"a": 3.809, "c": 12.466}, "sites": [["Zn", "2a", 0, 0, 0], ["Zn", "2b", "1/3", "2/3", 0.2499], ["S", "2a", 0, 0, 0.1871], ["S", "2b", "1/3", "2/3", 0.4375]], "relaxed_in": "r²SCAN", "starting_structure": "a measured one from the Crystallography Open Database"}, "values": {"net_doping_per_cm3": [1e+18, 1e+19, 1e+20, 1e+21], "seebeck_coefficient_microvolt_per_K": {"300 K": [549, 354, 178, 61], "600 K": [661, 463, 271, 108], "900 K": [719, 521, 325, 146]}, "seebeck_coefficient_with_scattering_by_density_of_states_microvolt_per_K": {"300 K": [461, 270, 114, 38], "600 K": [583, 386, 202, 71], "900 K": [650, 452, 260, 100]}, "seebeck_coefficient_by_axis_microvolt_per_K": {"a": {"300 K": [544, 349, 174, 61], "600 K": [659, 461, 270, 112], "900 K": [721, 523, 328, 151]}, "c": {"300 K": [561, 365, 187, 59], "600 K": [665, 468, 274, 99], "900 K": [714, 516, 320, 134]}}, "conductivity_over_relaxation_time_1e18_per_ohm_m_s": {"300 K": [0.026, 0.25, 2.5, 24], "600 K": [0.025, 0.25, 2.5, 24], "900 K": [0.024, 0.24, 2.4, 23]}, "conductivity_over_relaxation_time_by_axis_1e18_per_ohm_m_s": {"a": {"300 K": [0.027, 0.27, 2.6, 25], "600 K": [0.026, 0.26, 2.5, 24], "900 K": [0.025, 0.25, 2.5, 24]}, "c": {"300 K": [0.022, 0.22, 2.3, 24], "600 K": [0.023, 0.23, 2.3, 23], "900 K": [0.022, 0.22, 2.2, 21]}}, "fermi_level_below_the_valence_band_top_eV": {"300 K": [-0.09, -0.03, 0.05, 0.21], "600 K": [-0.25, -0.13, 0.0, 0.19], "900 K": [-0.43, -0.25, -0.07, 0.17]}, "conductivity_mass_in_electron_masses": {"300 K": [1.1, 1.1, 1.1, 1.2], "600 K": [1.1, 1.1, 1.1, 1.2], "900 K": [1.2, 1.2, 1.2, 1.2]}, "seebeck_mass_in_electron_masses": {"300 K": [1.5, 1.6, 1.7, 2.1], "600 K": [1.8, 1.8, 1.9, 2.0], "900 K": [1.9, 1.9, 1.9, 2.0]}, "highest_power_factor_over_relaxation_time_1e10_W_per_m_K2_s": {"300 K": 10, "600 K": 29, "900 K": 49}, "doping_at_that_power_factor_per_cm3": {"300 K": 4e+20, "600 K": 7e+20, "900 K": 1e+21}, "seebeck_coefficient_at_that_power_factor_microvolt_per_K": {"300 K": 99, "600 K": 134, "900 K": 146}, "with_a_coefficient_of_at_least_100_microvolt_per_K": {"highest_power_factor_over_relaxation_time_1e10_W_per_m_K2_s": {"300 K": 10}, "doping_at_that_power_factor_per_cm3": {"300 K": 4e+20}, "seebeck_coefficient_at_that_power_factor_microvolt_per_K": {"300 K": 101}}, "gap_of_these_bands_eV": 3.38}, "ground_state": {"method": "r²SCAN", "program": "dft", "energy_above_hull_meV_per_atom": 0, "magnetic_order": "none"}, "notes_on_the_results": {"notes": ["The bands are r²SCAN's, corrected by a fit to HSE06's own levels at 41 k-points. Near the edges the fit misses a point that is left out of it by about 3 meV, on average.", "The bands have a gap of 3.38 eV, against a gap of 2.72 eV in r²SCAN with spin–orbit coupling.", "The sums count the calculated bands' states within 1.2 eV of the band edges, with BoltzTraP2's limit on the Fermi function's argument (fd._FD_XMAX) set to 60. For the second set, our script finds the mean squared velocity at each energy in bins of 0.005 meV, on up to eight randomly shifted k-meshes.", "BoltzTraP2 interpolated the bands from 114 k-points that symmetry leaves distinct, and misses further points near the edges by about 2 meV. The crystal's lattice planes lie up to 12.5 Å apart, so each k-point near a band edge was put on a line of 12 across the zone, at right angles to those planes. As a check, the sums were repeated with lines of half as many, and with a Fourier series that is smoother from one line to the next, each time with other random shifts. That changes the given tables of Seebeck coefficients and conductivities by 3% or less, with a coefficient's size taken as at least 86 μV/K and at most 500.", "The highest power factor is sought among the dopings of 10¹⁷ to 10²¹ per cm³ that give the coefficient the carriers' own sign, and leave the Fermi level within 0.5 eV of the gap. At 900 K it is still rising at one of those limits. At 300 K its coefficient is under 100 μV/K in size, so the carriers' own conduction of heat would leave a poor thermoelectric."]}, "run_times": {"this_property": ["r²SCAN+SOC single point with band energies, 3 runs (8 atoms, 72 k-points): from 9 s (bands at 37 k-points) to 16 s (bands at 66 k-points) on 16 vCPUs, summing to 35 s.", "r²SCAN+SOC single point with band energies, 2 runs (8 atoms, 72 k-points): 16 s (bands at 10 k-points) and 17 s (bands at 16 k-points) on 4 vCPUs (AMD EPYC).", "Gaussian-process model of a hybrid's correction to the bands, 3 runs: 1 to 2 s each on 4 vCPUs (AMD EPYC), summing to 5 s.", "HSE06+SOC single point with band energies, 2 runs (8 atoms, 50 k-points, light settings): 78 s (bands at 13 k-points) and 1.7 min (bands at 18 k-points) on 16 vCPUs (AMD EPYC).", "BoltzTraP2, band interpolation and Boltzmann transport, 3 runs (8 atoms, 28 bands): from 45 s to 50 s (both of those: 114 irreducible k-points) on 4 vCPUs (Intel Xeon), summing to 2.4 min.", "Together these used 69 vCPU-minutes."]}}